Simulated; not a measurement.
{"formula": "Ca3N2", "space_group": "Ia-3", "property": "elastic stiffness", "method": {"name": "r²SCAN, from the stresses under strains of about 1% with the atoms relaxed, at 0 K", "program": "dft", "known_error": "In our tests of r²SCAN on semiconductors and insulators without moments, the bulk modulus was typically 6% from the measured one (167 crystals), and the shear modulus 4%, mostly too high (57)."}, "notes": ["The constants are the independent ones, in Voigt's notation.", "The first three moduli are a polycrystal's, as Hill's means of Reuss's and Voigt's bounds, and they give the sound speeds and the Debye temperature. The hydrostatic bulk modulus is a single crystal's, in the limit of zero pressure. The minimum conductivity is Cahill's estimate of what vibrations alone would carry in the same solid fully disordered, at high temperature, and isn't the crystal's.", "An elastically stable crystal can still have unstable vibrations.", "The remaining notes are on the crystal's structure and ground state.", "The gap in r²SCAN is typically 20 to 30% too narrow, by our tests."], "structure": {"cell": {"a": 11.402}, "sites": [["Ca", "48e", 0.096, 0.1396, 0.6326], ["N", "8a", 0, 0, 0], ["N", "24d", 0.2893, 0, 0.25]], "relaxed_in": "r²SCAN", "starting_structure": "a calculated one from the Materials Project"}, "values": {"bulk_modulus_GPa": 72.8, "shear_modulus_GPa": 36.1, "young_modulus_GPa": 93.0, "poisson_ratio": 0.29, "elastically_stable": true, "elastic_constants_GPa": {"C11": 120, "C12": 49.2, "C44": 36.6}, "density_g_per_cm3": 2.66, "hydrostatic_bulk_modulus_GPa": 72.8, "bulk_modulus_bounds_GPa": [72.8, 72.8], "shear_modulus_bounds_GPa": [36.1, 36.1], "universal_anisotropy_index": 0.0, "bulk_over_shear_modulus": 2.02, "young_moduli_along_x_y_z_GPa": [91.4, 91.4, 91.4], "linear_compressibilities_along_x_y_z_per_TPa": [4.58, 4.58, 4.58], "longitudinal_sound_speed_km_per_s": 6.75, "transverse_sound_speed_km_per_s": 3.69, "mean_sound_speed_km_per_s": 4.11, "debye_temperature_K": 463, "minimum_lattice_thermal_conductivity_W_per_m_K": 1.1}, "measured": ["Measured: density 2.63 g/cm³ (cubic, X-ray).", "Measured: density 2.67 g/cm³ (cubic, 298 K)."], "ground_state": {"method": "r²SCAN", "program": "dft", "energy_above_hull_meV_per_atom": 0, "magnetic_order": "none"}, "run_times": {"this_property": ["r²SCAN relaxation in a fixed cell for the elastic constants, 3 runs (40 atoms, 3×3×3 k-mesh): from 8 s (1 step) to 22 s (3 steps) on 16 vCPUs (AMD EPYC), summing to 51 s."]}}